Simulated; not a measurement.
{"formula": "Sc2Si2O7", "space_group": "Fd-3m", "property": "point defect", "of": {"defect": "interstitial H"}, "method": {"name": "DD-RSH-CAM supercell at one k-point, with the atoms held where r²SCAN left them after a search in PBEsol, and corrected for its size", "program": "VASP 6.6.1, with our DFT code for the band gap and the permittivities, and pydefect 0.10.1 for the correction", "known_error": "Hydrogen's levels were 0.13 eV from measured ones on average in eight semiconductors, though in wide gaps it came out deep where a shallow state is also seen."}, "notes": ["Charges from +1 to −1 were calculated, in a supercell of 88 atoms whose images lie 9.3 Å apart. There, at one mean-value k-point, away from Γ, VASP relaxed twelve defect structures with PBEsol, and then, with r²SCAN, the best at each charge that the defect held. A relaxation stops, often at its first step in the second functional, once it is predicted to gain under 4 meV more in the first or 8 meV in the second, and that gain is counted. One that runs out of steps may have up to 50 meV left. The size correction (after Kumagai and Oba) uses a static permittivity of 23.", "VASP then ran DD-RSH-CAM on four of the defect's structures and on the perfect cell, with the atoms held. Those are the states that were stable in r²SCAN or might become so, and the hybrid hasn't tested any other charge. The valence-band top is the perfect cell's highest level, moved by r²SCAN's step from its k-point to the true top, and the gap of 7.2 eV is DD-RSH-CAM's by our DFT code. DD-RSH-CAM's share of exact exchange falls from 100% at short range to 24% at long range, which is the inverse of the crystal's electronic permittivity, and is half way between at 0.3 Å.", "Only its likeliest places were calculated, so a lower one may have been missed. Only the nearest neighbours are listed, so longer bonds may be left out.", "In our tests on nine oxides of Zn, Cd or main-group metals, DD-RSH-CAM's gap was always wider than the measured one, by 0.7 eV on average. So this gap may be too wide, and levels may lie nearer one edge or both than is given.", "The remaining notes are on the crystal's structure and ground state.", "The measured crystal that matches it was made under high pressure, and may be only metastable at normal pressure.", "A real form can lie above another if it is made at high pressure or temperature. DFT can also misrank two forms, as r²SCAN puts rutile above anatase, and hcp Co above bcc.", "The gap in r²SCAN is typically 20 to 30% too narrow, by our tests."], "caution": "The crystal's structure or ground state is in some doubt; see the notes after the results.", "structure": {"origin_choice": 2, "cell": {"a": 9.286}, "sites": [["Sc", "16c", 0, 0, 0], ["Si", "16d", 0.5, 0.5, 0.5], ["O", "8a", 0.125, 0.125, 0.125], ["O", "48f", 0.4261, 0.125, 0.125]], "relaxed_in": "r²SCAN", "starting_structure": "a measured one from the Crystallography Open Database"}, "values": {"host_band_gap_eV": 7.25, "stable_charges": [1, -1], "transition_levels": [{"charges": "+1/-1", "above_valence_band_eV": 4.98, "below_conduction_band_eV": 2.27}]}, "ground_state": {"method": "r²SCAN", "program": "our DFT code", "energy_above_hull_meV_per_atom": 68, "magnetic_order": "none"}, "notes_on_the_results": {"notes": ["As the Fermi level rises through the gap, the defect's charge goes from +1 to −1. (+1/−1) lies 4.98 eV above the valence-band top and 2.27 eV below the conduction-band bottom. It takes more than one electron at once (negative U), and there the charge 0 lies 1.30 eV higher.", "Counting from the valence-band top, the study from r²SCAN's energies, in HSE06's gap of 5.7 eV, has (+1/−1) at 3.84 eV. That puts (+1/−1) 1.83 eV below HSE06's conduction-band bottom.", "At a charge of +1, it has 1 O at 0.98 Å. At a charge of −1, it has 3 Sc at 1.93 Å and 7 O at 1.94 to 2.28 Å.", "The remaining notes are on the crystal's structure and ground state.", "The crystal lies 68 meV per atom above another structure of this formula, a measured one (COD 1528085) in space group C2/m."]}, "run_times": {"this_property": ["Our DFT code, r²SCAN DFPT permittivity and Born charges with their ground state (22 atoms, 4×4×4 k-mesh, further k-points of its own for the field's response): 9 s on 16 vCPUs (AMD EPYC).", "Our DFT code, RPA@r²SCAN dielectric matrix at one q-point with its ground state (22 atoms, 4 k-points, 835 empty bands, 150 eV screening cutoff): 15 s on 16 vCPUs (AMD EPYC).", "Our DFT code, DD-RSH-CAM single point (22 atoms, 3×3×3 k-mesh): 8 s on 16 vCPUs (Intel Xeon 6975P-C).", "Our DFT code, DD-RSH-CAM's screened stand-in single point with band energies (22 atoms, 3×3×3 k-mesh, bands at 3 k-points): 40 s on 16 vCPUs (AMD EPYC).", "Our DFT code, r²SCAN single point (22 atoms, 4×4×4 k-mesh): 7 s on 4 vCPUs (AMD EPYC).", "Our DFT code, HSE06 single point with band energies (22 atoms, 3×3×3 k-mesh, bands at 3 k-points): 28 s on 16 vCPUs (AMD EPYC).", "Our DFT code, r²SCAN single point with band energies (22 atoms, 5×5×5 k-mesh, bands at 4 k-points): 4 s on 4 vCPUs (Intel Xeon 6975P-C).", "Our DFT code, r²SCAN DFPT Γ-point phonons, permittivity and Born charges with their ground state (22 atoms, 4×4×4 k-mesh, further k-points of its own for the field's response): 33 s on 16 vCPUs (AMD EPYC).", "pydefect, finite-size charge corrections, 21 runs: 2 to 4 s each on 4 vCPUs (AMD EPYC), summing to 49 s.", "Its runs, timed or not, include those on the perfect crystal, and the semilocal search for the defect's structures."]}}